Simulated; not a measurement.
{"formula": "Ca3Mg2Sb4", "space_group": "C2/m", "property": "relaxed structure and formation energy", "method": {"name": "r²SCAN+rVV10", "program": "dft"}, "notes": ["A learned potential took the relaxation's first steps, and DFT finished it. No distortion of lower symmetry was looked for, except any that an order of spins or orbitals brings, so the crystal may be unstable against one.", "The values with spin–orbit coupling rest on a further run, with no atom moved. All the others leave it out.", "The hull is built from a list of measured and predicted phases of these elements, in the same method. Most of those were relaxed by a learned potential and then loosely by DFT, which in a few left the potential's cell as it was.", "The states at the Fermi level are averaged over about 0.1 eV.", "A label such as Ca1 counts that element's sites, in the structure's order.", "The formation energy is relative to fcc Ca, hcp Mg and rhombohedral Sb.", "Our list of phases has no other structure of this formula, so none was compared."], "structure": {"cell": {"a": 16.514, "b": 4.586, "c": 7.404, "beta": 112.9}, "sites": [["Ca", "2a", 0, 0, 0], ["Ca", "4i", 0.1397, 0, 0.5637], ["Mg", "4i", 0.3259, 0, 0.019], ["Sb", "4i", 0.212, 0, 0.2247], ["Sb", "4i", 0.4971, 0, 0.6913]], "relaxed_in": "r²SCAN+rVV10", "before_relaxation": {"source": "a calculated one from the Alexandria database", "space_group": "C2/m", "cell": {"a": 16.572, "b": 4.62, "c": 7.437, "beta": 112.45}, "sites": [["Ca", "2a", 0, 0, 0], ["Ca", "4i", 0.1383, 0, 0.5697], ["Mg", "4i", 0.3269, 0, 0.018], ["Sb", "4i", 0.2121, 0, 0.2288], ["Sb", "4i", 0.4953, 0, 0.6931]]}}, "values": {"formation_energy_eV_per_atom": -0.924, "energy_above_hull_meV_per_atom": 50, "cohesive_energy_eV_per_atom": 3.31, "band_gap_eV": 0.0, "states_at_fermi_level_per_eV_per_atom": 0.12, "unenhanced_sommerfeld_coefficient_mJ_per_K2_per_mol_of_atoms": 0.29, "density_g_per_cm3": 4.22, "volume_Å3_per_atom": 28.69, "magnetic_order": "none", "formation_energy_with_spin_orbit_eV_per_atom": -0.925, "band_gap_with_spin_orbit_eV": 0.0, "states_at_fermi_level_with_spin_orbit_per_eV_per_atom": 0.13, "dimensions_of_bonding": 3, "is_polar": false, "nearest_neighbours_Å": {"Mg–Sb": 2.83, "Sb–Sb": 2.87, "Ca–Sb": 3.17}, "neighbours": {"Ca1": "6 Sb (4 at 3.22 and 2 at 3.24 Å) and 4 Mg at 3.72 Å", "Ca2": "7 Sb at 3.17 to 3.66 Å and 3 Mg (1 at 3.57 and 2 at 3.71 Å)", "Mg": "4 Sb (2 at 2.83, 1 at 2.84 and 1 at 2.88 Å), 2 Mg at 3.33 Å and 5 Ca (1 at 3.57, 2 at 3.71 and 2 at 3.72 Å)", "Sb1": "3 Mg (2 at 2.83 and 1 at 2.84 Å) and 4 Ca (1 at 3.17, 1 at 3.24 and 2 at 3.27 Å)", "Sb2": "1 Sb at 2.87 Å, 1 Mg at 2.88 Å and 6 Ca (2 at 3.22, 2 at 3.26 and 2 at 3.66 Å)"}, "shortest_distances_of_other_pairs_Å": {"Ca–Ca": 3.9}, "lowest_mixture_of_other_formulas": [{"formula": "CaMg2Sb2", "space_group": "P-3m1", "share_of_atoms": 0.556, "formation_energy_eV_per_atom": -0.881, "structure_is_from": "the Materials Project"}, {"formula": "CaSb", "space_group": "P-62m", "share_of_atoms": 0.444, "formation_energy_eV_per_atom": -1.09, "structure_is_by_analogy": true}], "energy_above_that_mixture_meV_per_atom": 50}, "notes_on_the_results": {"notes": ["No moments survive from a start with parallel spins.", "It has no gap, as the valence and conduction bands overlap, by at least 0.38 eV.", "With spin–orbit coupling it has no gap, as the valence and conduction bands overlap by at least 0.33 eV. Without it there is none, as they overlap by at least 0.38 eV. The two overlaps come from different k-points, so a change in them needn't all be the coupling's."], "on_the_method": {"known_error": "On compounds with a large volume per atom in our tests, it missed measured formation enthalpies by 0.06 eV per atom and volumes by 1.7% on average. Its competing phases and elements may have used any of our builds. Put on one zero, their energies agreed within 0.13 meV per atom in nine of ten, but about one magnetic run in fifty ended in another state."}}, "run_times": {"relaxation_and_ground_state": ["The learned potential PET-MAD, first guess at the structure, which DFT may not use (9 atoms): 15 s on 4 vCPUs (Intel Xeon).", "r²SCAN+rVV10 single point, 2 runs (9 atoms): 12 s (36 k-points, spin-polarised) and 14 s (135 k-points, light settings) on 4 vCPUs.", "r²SCAN+rVV10 single point, 2 runs (9 atoms): 7 s (135 k-points, spin-polarised, light settings) and 11 s (384 k-points) on 16 vCPUs (AMD EPYC).", "r²SCAN+rVV10 relaxation (9 atoms, 160 k-points, 7 steps): 13 s on 16 vCPUs (AMD EPYC).", "r²SCAN+rVV10 single point with band energies, 3 runs (9 atoms, 200 k-points): from 9 s (bands at 26 k-points) to 12 s (bands at 282 k-points) on 16 vCPUs (AMD EPYC), summing to 31 s.", "r²SCAN+rVV10 single point with density of states (9 atoms, 80 k-points, 640-point k-mesh for the density of states): 11 s on 16 vCPUs (AMD EPYC).", "r²SCAN+rVV10+SOC single point with density of states (9 atoms, 80 k-points, 640-point k-mesh for the density of states): 32 s on 16 vCPUs (AMD EPYC).", "r²SCAN+rVV10+SOC single point with band energies (9 atoms, 80 k-points, bands at 13 k-points): 12 s on 16 vCPUs (AMD EPYC).", "Together these used 34 vCPU-minutes."]}}